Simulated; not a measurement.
{"material": "amorphous SiO₂/largely crystalline HfO₂ with an oxide layer of 50% Li and 50% Mg", "family": "dipole layers between amorphous silica and largely crystalline hafnia", "design": {"dopant": "Li", "codopant": "Mg", "share": 50}, "added_cations_1e14_per_cm2": {"Li": 3.63, "Mg": 3.63}, "method": "Learned potentials made this structure. NEP89 quenched the two films, and PET-MAD relaxed them, and then, with every mass set to 25 u, melted the middle of the stack at 5000 K, held it at 3200 K for 4.5 ps, cooled it to 1400 K in 9 ps and then to 100 K, and relaxed it. r²SCAN at 500 eV (PAW, Γ point, dipole correction) then relaxed it for up to 12 steps, towards 0.12 eV/Å. Atoms tagged 0 stayed where the potentials put them, and those tagged 2 moved as one body. The undoped stacks' and crystalline oxides' values were calculated beforehand in the DFT code, with the same PAW files. A threshold shift is the vacuum step of a blank, which is the same stack with a layer of HfO₂, less this stack's.", "check_against_measurements": "This method missed its check: for six elements, differences between mean shifts were 0.32 V off, where 0.25 was allowed and predicting no change gives 0.44. That supports a large change's direction, and not its size. The other quantities are unchecked. No measured shift was compared for Li.", "limits": "There is no silicon channel, gate metal or fixed charge, and the layer was put at the interface by hand. The potentials have no explicit long-range electrostatics. PET-MAD's energies favour large dipoles more than r²SCAN's do, so it probably exaggerates differences between layers. The slab's free faces can set its gap. The melt's height is fixed by an assumed volume for each oxide, which the added thickness mostly repeats.", "note": "This is one small glass. Its step scatters from glass to glass by 0.6 to 1.2 V, depending on the layer, so only the mean of many is a prediction. A state's shares are as the DFT code divides it among the atoms, and another division would give other shares.", "zero_of_the_shifts": "The blank only adds HfO₂ to HfO₂, which should shift nothing, yet its vacuum step lies 0.26 ± 0.05 V from that of the stack with no layer, for an unknown cause. So the zero of these shifts is unsure by about that much, and those from the blank were mostly more negative than the measured ones.", "threshold_shift_of_all_cells_V": {"mean": -0.678, "standard_error": 0.085, "cells": 128, "mean_from_the_stack_with_no_layer": -0.414}, "r2SCAN": {"vacuum_step_hafnia_less_silica_eV": -0.053, "slab_gap_eV": 3.825, "highest_filled_state_shares": {"O": 0.94, "Si": 0.01, "Hf": 0.04, "Mg": 0.01, "Li": 0.0}, "lowest_empty_state_shares": {"O": 0.6, "Si": 0.11, "Hf": 0.14, "Mg": 0.01, "Li": 0.14}, "threshold_shift_V": -1.409, "largest_force_left_eV_per_angstrom": 0.06, "dopants": {"Li": {"effective_coordination_number": 2.06, "oxygen_bond_angstrom": 1.869, "share_of_its_oxygens_on_Si": 1.0, "share_of_its_oxygens_on_Hf": 0.14}, "Mg": {"effective_coordination_number": 4.37, "oxygen_bond_angstrom": 2.021, "share_of_its_oxygens_on_Si": 0.24, "share_of_its_oxygens_on_Hf": 0.88}}, "Si_O_Si_bridges": 42, "oxygens_on_one_Si": 12, "O_O_bonds": 0}, "structure_from_the_learned_potentials": {"cell_angstrom": [10.5, 10.5, 28.0], "elements": "O Si O O O O O O O O O O O Si Si Si O O Si Si O O O O Si Si O Si Si O Si O Si O O O O Si O Si Si O O O Si O O O O O Si O O O O O O O Si O Si O Si O O Si Si Si Si O O O Hf O O Hf Hf O O O O O O O O O O O O Hf O O O Hf O Hf O O O O O O Hf O Hf O O Hf Hf Hf O O Hf O O O Hf Hf O O O O Hf O Hf Hf O Hf O Hf O Hf O O Hf Hf O O O Hf O O O Hf O Mg O Li O Mg Mg Li O O O Li Li Mg", "tags": "01100111000100001100110111110001100100111000001010010110000111100011001111121122222111212221111211212221112211212222112211212122112221122211121211111111111111", "positions_angstrom": [[9.02, 7.674, 6.164], [7.948, 8.126, 12.159], [3.763, 0.07, 11.722], [6.569, 7.898, 8.774], [5.704, 0.952, 7.816], [7.834, 7.881, 15.252], [6.863, 6.955, 12.435], [2.615, 1.594, 9.979], [7.184, 9.766, 6.226], [5.627, 4.313, 5.598], [6.888, 3.154, 7.483], [1.806, 9.367, 13.04], [9.786, 10.264, 6.124], [10.114, 6.482, 6.502], [3.222, 9.884, 6.444], [6.782, 3.162, 5.855], [9.275, 7.718, 13.027], [1.405, 5.538, 16.37], [4.653, 4.762, 6.864], [9.652, 3.538, 6.139], [5.512, 6.078, 10.401], [3.327, 8.153, 10.886], [3.261, 10.345, 7.996], [5.821, 2.691, 9.86], [5.804, 5.808, 11.976], [3.204, 9.088, 12.267], [1.649, 9.517, 9.765], [9.317, 8.012, 14.668], [9.175, 4.836, 8.761], [6.327, 1.685, 5.364], [5.993, 0.391, 6.292], [6.866, 10.212, 9.988], [3.798, 6.83, 14.018], [0.166, 2.249, 5.997], [3.303, 5.57, 6.439], [0.414, 4.439, 14.009], [5.41, 5.811, 7.83], [2.508, 6.942, 6.856], [4.544, 5.798, 12.969], [5.766, 2.844, 11.476], [7.635, 8.979, 9.434], [2.224, 7.022, 8.449], [3.272, 8.268, 6.364], [9.987, 6.098, 8.094], [8.67, 9.215, 6.655], [1.891, 0.118, 5.823], [8.411, 8.122, 10.617], [4.352, 3.371, 7.7], [9.341, 0.684, 16.935], [10.084, 5.055, 5.692], [0.534, 0.724, 6.526], [9.858, 4.213, 10.07], [1.067, 7.062, 6.145], [4.142, 8.299, 13.316], [5.463, 1.099, 16.949], [8.748, 9.251, 8.276], [8.274, 3.358, 5.283], [9.363, 3.619, 7.722], [5.638, 2.512, 8.289], [4.188, 2.677, 11.852], [7.535, 0.709, 13.029], [2.166, 6.424, 13.894], [2.003, 7.887, 9.894], [4.597, 10.316, 5.724], [0.81, 0.624, 8.156], [6.348, 6.304, 9.03], [3.077, 1.552, 11.58], [1.031, 5.724, 14.835], [2.168, 0.381, 9.046], [7.698, 5.417, 9.025], [7.552, 9.64, 12.594], [0.909, 7.184, 10.777], [0.633, 7.409, 17.402], [5.691, 9.047, 16.858], [5.459, 6.674, 17.98], [2.1, 0.741, 22.285], [2.184, 10.108, 18.597], [2.155, 0.836, 16.927], [3.85, 7.14, 22.716], [3.849, 9.947, 22.657], [7.348, 9.949, 22.665], [7.351, 1.89, 22.715], [3.85, 4.698, 22.662], [7.411, 0.726, 18.683], [7.329, 3.55, 19.104], [2.482, 6.708, 18.235], [9.09, 4.744, 20.709], [10.151, 9.39, 14.816], [9.099, 7.466, 20.901], [9.099, 0.744, 22.287], [5.598, 9.992, 20.703], [3.839, 1.011, 18.941], [6.356, 4.255, 11.994], [5.618, 10.248, 18.559], [0.056, 5.924, 18.599], [2.1, 5.992, 22.289], [7.724, 5.762, 17.781], [3.867, 8.95, 18.964], [9.089, 9.993, 20.703], [9.052, 1.426, 13.095], [7.348, 4.7, 22.67], [5.599, 4.744, 20.708], [5.601, 0.743, 22.288], [5.537, 3.577, 17.065], [5.777, 4.859, 18.54], [0.544, 1.509, 15.038], [3.85, 1.888, 22.715], [0.351, 3.329, 21.189], [0.369, 2.072, 17.37], [1.95, 4.849, 18.469], [2.098, 4.74, 20.706], [10.346, 6.857, 15.219], [3.852, 8.578, 21.186], [2.101, 2.214, 20.897], [5.6, 7.465, 20.903], [2.097, 9.989, 20.702], [3.904, 2.345, 17.471], [9.081, 4.548, 18.557], [0.348, 9.948, 22.654], [0.351, 7.14, 22.715], [2.013, 8.834, 16.664], [0.568, 8.754, 19.023], [0.35, 8.577, 21.185], [9.215, 8.322, 17.39], [7.35, 3.334, 21.192], [9.111, 10.042, 18.57], [7.351, 7.142, 22.717], [3.851, 3.329, 21.189], [0.374, 3.444, 19.032], [0.223, 2.541, 13.457], [0.352, 1.889, 22.714], [9.099, 5.994, 22.292], [5.602, 2.216, 20.903], [7.273, 8.738, 19.011], [7.184, 7.65, 17.223], [5.601, 5.993, 22.293], [9.1, 2.217, 20.901], [0.349, 4.698, 22.66], [3.655, 0.181, 14.745], [1.877, 10.203, 15.122], [3.846, 3.884, 18.976], [2.1, 7.463, 20.899], [2.119, 3.281, 17.124], [7.35, 8.583, 21.189], [9.152, 3.235, 17.047], [3.94, 7.662, 17.263], [4.217, 6.86, 15.513], [0.503, 8.2, 12.281], [7.161, 0.642, 14.602], [5.464, 10.39, 15.39], [9.103, 0.464, 15.107], [10.133, 2.527, 9.228], [0.397, 0.766, 18.878], [6.579, 1.64, 12.148], [1.728, 1.924, 12.382], [5.111, 10.007, 9.929], [0.128, 5.632, 10.946], [7.225, 2.253, 17.412]]}, "structure_after_r2SCAN": {"cell_angstrom": [10.5, 10.5, 28.0], "elements": "O Si O O O O O O O O O O O Si Si Si O O Si Si O O O O Si Si O Si Si O Si O Si O O O O Si O Si Si O O O Si O O O O O Si O O O O O O O Si O Si O Si O O Si Si Si Si O O O Hf O O Hf Hf O O O O O O O O O O O O Hf O O O Hf O Hf O O O O O O Hf O Hf O O Hf Hf Hf O O Hf O O O Hf Hf O O O O Hf O Hf Hf O Hf O Hf O Hf O O Hf Hf O O O Hf O O O Hf O Mg O Li O Mg Mg Li O O O Li Li Mg", "tags": "01100111000100001100110111110001100100111000001010010110000111100011001111121122222111212221111211212221112211212222112211212122112221122211121211111111111111", "positions_angstrom": [[9.02, 7.674, 6.164], [8.08, 7.954, 12.144], [3.937, -0.092, 11.681], [6.569, 7.898, 8.774], [5.704, 0.952, 7.816], [8.066, 7.553, 15.238], [6.993, 6.789, 12.413], [2.732, 1.533, 9.995], [7.184, 9.766, 6.226], [5.627, 4.313, 5.598], [6.888, 3.154, 7.483], [2.001, 9.205, 13.025], [9.786, 10.264, 6.124], [10.114, 6.482, 6.502], [3.222, 9.884, 6.444], [6.782, 3.162, 5.855], [9.416, 7.476, 12.96], [1.665, 5.192, 16.278], [4.653, 4.762, 6.864], [9.652, 3.538, 6.139], [5.559, 6.007, 10.408], [3.414, 8.098, 10.76], [3.261, 10.345, 7.996], [5.892, 2.602, 9.856], [5.954, 5.637, 11.939], [3.365, 8.922, 12.214], [1.659, 9.514, 9.773], [9.532, 7.689, 14.62], [9.175, 4.836, 8.761], [6.327, 1.685, 5.364], [5.993, 0.391, 6.292], [6.872, 10.15, 10.03], [3.97, 6.596, 13.935], [0.166, 2.249, 5.997], [3.303, 5.57, 6.439], [0.647, 4.152, 13.932], [5.41, 5.811, 7.83], [2.508, 6.942, 6.856], [4.71, 5.526, 12.936], [5.956, 2.683, 11.481], [7.663, 8.941, 9.454], [2.224, 7.022, 8.449], [3.272, 8.268, 6.364], [9.987, 6.098, 8.094], [8.67, 9.215, 6.655], [1.891, 0.118, 5.823], [8.457, 8.029, 10.578], [4.352, 3.371, 7.7], [9.732, 0.214, 16.934], [10.084, 5.055, 5.692], [0.534, 0.724, 6.526], [9.877, 4.231, 10.062], [1.067, 7.062, 6.145], [4.31, 8.027, 13.156], [5.769, 0.687, 16.978], [8.748, 9.251, 8.276], [8.274, 3.358, 5.283], [9.363, 3.619, 7.722], [5.638, 2.512, 8.289], [4.392, 2.489, 11.905], [7.736, 0.534, 13.062], [2.351, 6.186, 13.82], [2.021, 7.876, 9.883], [4.597, 10.316, 5.724], [0.81, 0.624, 8.156], [6.348, 6.304, 9.03], [3.266, 1.396, 11.576], [1.259, 5.429, 14.765], [2.168, 0.381, 9.046], [7.698, 5.417, 9.025], [7.712, 9.466, 12.608], [0.957, 7.17, 10.794], [0.928, 6.981, 17.378], [6.01, 8.642, 16.871], [5.759, 6.219, 17.901], [2.441, 0.28, 22.28], [2.502, 9.67, 18.607], [2.478, 0.457, 16.951], [4.19, 6.678, 22.712], [4.19, 9.485, 22.653], [7.688, 9.487, 22.66], [7.692, 1.429, 22.711], [4.19, 4.236, 22.658], [7.752, 0.27, 18.653], [7.655, 3.099, 19.092], [2.797, 6.267, 18.19], [9.43, 4.282, 20.704], [10.385, 9.054, 14.742], [9.439, 7.004, 20.896], [9.439, 0.282, 22.283], [5.939, 9.53, 20.699], [4.153, 0.574, 18.948], [6.566, 4.114, 11.908], [5.935, 9.82, 18.569], [0.38, 5.478, 18.571], [2.44, 5.53, 22.285], [8.041, 5.331, 17.783], [4.189, 8.503, 18.949], [9.429, 9.531, 20.698], [9.282, 1.177, 13.109], [7.688, 4.238, 22.666], [5.939, 4.282, 20.703], [5.941, 0.281, 22.284], [5.841, 3.169, 17.054], [6.105, 4.426, 18.531], [0.838, 1.177, 15.054], [4.19, 1.426, 22.71], [0.691, 2.867, 21.184], [0.694, 1.648, 17.403], [2.27, 4.431, 18.499], [2.438, 4.278, 20.702], [10.548, 6.513, 15.129], [4.192, 8.116, 21.182], [2.441, 1.752, 20.893], [5.94, 7.003, 20.899], [2.438, 9.527, 20.697], [4.204, 1.928, 17.488], [9.397, 4.107, 18.552], [0.688, 9.486, 22.65], [0.691, 6.678, 22.71], [2.256, 8.46, 16.661], [0.889, 8.296, 19.022], [0.691, 8.115, 21.18], [9.532, 7.887, 17.363], [7.69, 2.872, 21.187], [9.449, 9.589, 18.566], [7.692, 6.68, 22.713], [4.191, 2.867, 21.184], [0.687, 3.002, 19.03], [0.452, 2.243, 13.52], [0.692, 1.427, 22.709], [9.439, 5.532, 22.288], [5.942, 1.754, 20.898], [7.605, 8.276, 19.004], [7.481, 7.222, 17.224], [5.941, 5.531, 22.288], [9.44, 1.755, 20.896], [0.689, 4.236, 22.656], [3.938, -0.217, 14.768], [2.155, 9.86, 15.157], [4.182, 3.442, 18.983], [2.44, 7.001, 20.895], [2.432, 2.908, 17.127], [7.69, 8.121, 21.184], [9.465, 2.79, 17.036], [4.245, 7.248, 17.245], [4.44, 6.658, 15.412], [0.594, 8.191, 12.303], [7.404, 0.42, 14.642], [5.756, 9.998, 15.418], [9.364, 0.131, 15.114], [10.174, 2.572, 9.253], [0.734, 0.326, 18.902], [6.822, 1.521, 12.179], [1.93, 1.702, 12.406], [5.126, 9.759, 9.971], [0.184, 5.59, 11.032], [7.513, 1.827, 17.419]]}, "run_times": ["melt and quench of 2 cells with the learned potential PET-MAD, 64 runs (158 atoms): 2,810 to 4,881 s each on 4 vCPUs (AMD EPYC, Intel Xeon).", "r²SCAN relaxation, 128 runs (158 atoms): 86 to 916 s each on 16 vCPUs (AMD EPYC, Intel Xeon).", "HSE06 single point, 4 runs (158 atoms): 367 to 1,049 s each on 16 vCPUs (AMD EPYC, Intel Xeon)."]}